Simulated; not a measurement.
{"formula": "BiF5", "space_group": "I4/m", "property": "point defect", "of": {"defect": "Sn on Bi's site"}, "method": {"name": "r²SCAN+rVV10 supercell at one k-point, searched from several starting structures in PBEsol, corrected for its size, and set against HSE06's band edges", "program": "VASP 6.6.1, with our DFT code for the band edges and the permittivity, and pydefect 0.10.1 for the correction", "known_error": "Twenty-four acceptors' levels were 0.26 eV from measured ones on average, and mostly too deep, and localised holes were up to 0.8 eV too deep; formation energies were 0.5 eV off for Schottky and Frenkel pairs, nearly all in halides, and a like calculation of neutral oxygen vacancies was 0.8 eV off."}, "notes": ["Charges from +1 to −1 were calculated, in a supercell of 60 atoms whose images lie 9.9 Å apart. There, at one mean-value k-point, away from Γ, VASP relaxed ten defect structures with PBEsol, and then, with r²SCAN+rVV10, the best at each charge that the defect held. A relaxation stops, often at its first step in the second functional, once it is predicted to gain under 4 meV more in the first or 8 meV in the second, and that gain is counted. One that runs out of steps may have up to 50 meV left. The size correction (after Kumagai and Oba) uses a static permittivity of 4.3 to 12.9 by axis.", "This Sn has no valence electron left to give once the defect's charge is −1, so at +1 the further holes are on the host's atoms. Only the nearest neighbours are listed, so longer bonds may be left out. In such a compound of Bi, HSE06's gap may be too wide as well as too narrow, and the levels' depths err with it. The edges' error also passes into the formation energies of charged states, and of those with a shallow or localised carrier.", "The remaining notes are on the crystal's structure and ground state.", "The gap of a halide in r²SCAN+rVV10 is typically 25 to 35% too narrow, by our tests."], "caution": "Some of these results are doubtful; see the notes after them.", "values": {"host_band_gap_eV": 4.11, "stable_charges": [1, 0, -1], "transition_levels": [{"charges": "+1/0", "above_valence_band_eV": null, "below_conduction_band_eV": null}, {"charges": "0/-1", "above_valence_band_eV": 2.81, "below_conduction_band_eV": 1.31, "kind": "hole localised at the defect"}], "formation_energy_with_fermi_level_at_valence_band_top_eV": {"+1": 0.47, "0": 1.35, "-1": 4.16}, "formation_energy_with_fermi_level_in_mid_gap_eV": 1.35, "growth_for_these_energies": {"chemical_potentials_from_elements_at_0_K_eV": {"Sn": -11.36, "Bi": -8.89}, "in_equilibrium_with": ["solid BiF₃ from the Materials Project", "solid BiSnF₇ (structure by analogy)"]}, "unpaired_electrons": {"+1": 0, "0": 1, "-1": 0}, "capture_of_a_carrier": {"charge_before": 0, "captures": "electron", "zero_phonon_line_eV": 1.3, "relaxation_energy_eV": 0.87, "mean_phonon_energy_meV": 38, "huang_rhys_factor": 23.0, "classical_barrier_to_nonradiative_capture_eV": 0.06, "emission_peak_if_radiative_eV": null, "emission_width_at_300_K_eV": null}}, "structure": {"cell": {"a": 6.29, "c": 4.26}, "sites": [["Bi", "2a", 0, 0, 0], ["F", "2b", 0, 0, 0.5], ["F", "8h", 0.1019, 0.2955, 0]], "relaxed_in": "r²SCAN+rVV10", "starting_structure": "a measured one from the Crystallography Open Database"}, "ground_state": {"method": "r²SCAN+rVV10", "program": "our DFT code", "energy_above_hull_meV_per_atom": 0, "magnetic_order": "none"}, "notes_on_the_results": {"notes": ["Aligned by the mean electrostatic potential, HSE06's valence-band top lies 1.08 eV below r²SCAN+rVV10's, and its conduction-band bottom 0.39 eV above r²SCAN+rVV10's, whose gap is 2.65 eV with the supercell's settings. These values leave out spin–orbit coupling, which widens the ground state's gap by 0.04 eV. Unless it is said below, a deep level stays put while those edges move, so its depth changes by that edge's shift.", "The level (+1/0) isn't settled, since if the localised hole comes out too deep, it comes out too near the valence band. The crossing (+1/−1) doesn't depend on that, and lies 1.84 eV above the valence-band top. At the level (0/−1) the hole is localised on a pair of F that were 2.74 Å apart. Its energy is taken from the orbital that it empties, in the distorted cell with that orbital filled, since r²SCAN would spread it out, and moves with the valence-band top from r²SCAN to HSE06.", "At a charge of −1, it has 6 F at 1.94 to 2.13 Å, where Bi had 6 F at 1.97 to 2.13 Å. At a charge of +1, it has 6 F at 1.87 to 2.16 Å, where Bi had 6 F at 1.97 to 2.13 Å (of which 2 F are now 2.81 to 2.84 Å away), and lies 1.3 Å off the site, and 4 F atoms have moved 0.6 to 0.8 Å off their sites, and two F have formed a bond of 1.43 Å. At a charge of 0 the defect has the localised hole. It is shared by two F, which close from 2.74 to 2.36 Å and hold 56% and 39% of its orbital.", "By these energies the crystal can't form from F₂ at 1000 K and 1 bar (−1.09 eV for F), so the growth that needs the least of that gas is taken, whether or not it is the best.", "At a charge of 0 the defect can capture an electron from the conduction-band bottom, which frees 1.30 eV. The atoms then move, by 3.2 amu^½ Å in mass-weighted distance, and give 0.87 eV to phonons, so the emission peaks at 0.44 eV. Of that relaxation, 0.39 eV is the correction for the cell's size, mostly for the ions' polarisation beyond it. The motion and its forces are only those within the cell. By the forces that set off that motion, the phonons' mean energy is 38 meV, and so the Huang–Rhys factor is 23. That makes the band 0.42 eV wide at half its height in the cold, and 0.54 eV at 300 K. The two states' parabolas cross 0.06 eV up, which is the classical barrier to capture without light. Any error in HSE06's gap passes into these energies. Stiff modes rule the phonons' mean energy, so the Huang–Rhys factor is a lower bound. By these energies so much of what the capture frees goes to phonons that it would hardly give light, so its peak and width are only for information. The electron is taken from its band's edge, though by this method it first traps itself in this crystal, by 0.43 eV, which would lower the zero-phonon line by as much. In our tests in GaN, this method's emission peaks were 0.15 to 0.9 eV too low.", "Not every starting structure settled in the search for a distortion that traps a hole at a charge of −1, so a lower state at a charge of 0 may have been missed.", "By this method a hole also traps itself in the perfect crystal, by 1.24 eV, so no more than the rest of its depth binds it to the defect.", "These numbers aren't settled, and are only for information. Counted from the valence-band top, the runs put the level (+1/0) at 0.88 eV.", "The remaining notes are on the crystal's structure and ground state.", "Its volume ends 8% smaller than in the measured structure from which it began. The calculation leaves out thermal and zero-point expansion.", "Learned potentials relaxed some other structures of this formula and put them higher, and DFT didn't calculate them, so one may still be lower."]}, "run_times": {"this_property": ["Our DFT code, r²SCAN single point, 2 runs (6 atoms): 6 s (108 k-points) and 7 s (500 k-points) on 4 vCPUs (AMD EPYC).", "Our DFT code, r²SCAN single point with band energies, 3 runs (6 atoms): from 6 s (108 k-points, bands at 16 k-points) to 7 s (7×7×7 k-mesh, bands at 4 k-points) on 4 vCPUs (AMD EPYC), summing to 20 s.", "Our DFT code, HSE06 single point with band energies (6 atoms, 6×6×6 k-mesh, bands at 1 k-point): 26 s on 16 vCPUs (AMD EPYC).", "Our DFT code, r²SCAN DFPT Γ-point phonons, permittivity and Born charges with their ground state (6 atoms, 108 k-points, further k-points of its own for the field's response): 26 s on 4 vCPUs (AMD EPYC).", "pydefect, finite-size charge corrections, 19 runs: 2 to 4 s each on 4 vCPUs (AMD EPYC), summing to 54 s.", "Its runs, timed or not, include those on the perfect crystal, and any on an element, but not those behind its hull of competing phases."]}}